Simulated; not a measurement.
{"material": "Ni(001) on ZrN(001) (rock salt structure)", "family": "metal films on conducting carbides and nitrides", "design": {"metal": "Ni(001)", "substrate": "ZrN(001)"}, "interface": "Ni(001) on ZrN(001) (rock salt structure)", "metal_structure": "fcc", "model": "A clean film on a clean face, at 0 K. It is strained to a common cell with at least six of its atoms to a layer, and never to a smaller one or a multiple of that, even where the two lattices match, so it usually meets the face at many different sites. The work of adhesion is the work to part them, or twice the metal's surface energy if that is less. The contact angle follows from it by the Young–Dupré equation.", "method": "r²SCAN+rVV10 with PAW at 450 eV, in the DFT code. The learned potential PET-MAD searched for the face's reconstruction and the film's placing, and DFT relaxed the lowest that it found, with the ceramic's lower half held and the film's outer layers rigid. There is no dipole correction. Each material's crystal and surface energy, and an insulator's band edges, were calculated once beforehand, and aren't among this design's timed runs.", "check_against_measurements": {"summary": "The work of adhesion was compared with published wetting, mostly read at second hand (Samsonov 1980, Xiao 1996, Nicholas 1998, Frage 2002, and others). Nearly all is of liquid drops, whose works were divided by 0.78, the median ratio of the liquids' measured tensions to the calculated surface energies. Only six pairs on these crystals were scored, too few for a verdict. Changes between Ag, Cu, Co and Ni on TiN were 0.89 J/m² off, against 1.68 for predicting none. The one change of substrate was 2.7 J/m² off, against a single doubtful angle for Co on ZrN, so the least change is supported only for a change of metal. On TiN and TiC, Ag, Cu, Co and Sn came out 0.5 to 1.2 J/m² too high. Pairs that reacted in the laboratory or were disputed were left out, though some are allowed here, such as Co on TiC. The angle was not scored, and the height is unchecked. Those six are all on the rock salt structure. Two that were found later, Cu on Mo₂C and Ag on Ti₂SnC, were missed by 0.1 and 0.2 J/m². The second was calculated to wet fully, so its value is just twice silver's surface energy. The other structures are unchecked, as are films of Sb, Bi and compounds.", "properties": {"work of adhesion": {"bar": "missed, with an error in a change of 1.30 J/m² where at most 0.45 was allowed, on 4 independent changes where 8 were needed", "least_change_taken_as_resolved": "1.5 J/m²"}}}, "warnings": ["The pair was screened for reactions by a potential with no spin, which can miss this metal's."], "work_of_adhesion_J_per_m2": 3.28, "work_to_part_J_per_m2": 3.28, "work_to_part_before_sides_relax_J_per_m2": 4.45, "work_to_part_by_PET_MAD_J_per_m2": 2.57, "given_back_as_sides_relax_J_per_m2": {"film": 0.42, "ceramic": 0.74}, "contact_angle_degrees": 83, "metal_surface_energy_J_per_m2": 2.91, "ceramic_surface_energy_mean_of_both_faces_J_per_m2": 1.92, "first_layer_above_highest_ceramic_atom_angstrom": 2.17, "first_layer_to_nearest_ceramic_atom": {"Ni–Zr": {"least_angstrom": 2.44, "mean_angstrom": 2.59, "film_atoms": 9, "film_atoms_near_the_least": 9, "near_means_within_angstrom": 0.35}, "Ni–N": {"least_angstrom": 2.05, "mean_angstrom": 2.74, "film_atoms": 9, "film_atoms_near_the_least": 3, "near_means_within_angstrom": 0.35}}, "in_the_top_angstrom_of_a_cell_of_the_bare_face": "1 N and 1 Zr", "area_angstrom2": 52.4, "film_principal_strains": [-0.0158, -0.0158], "angle_as_laid_between_film_shortest_in_plane_bond_and_face_shortest_repeat_degrees": 26.6, "k_mesh": [4, 4, 1], "structure_relaxed_by_PET_MAD": {"cell_angstrom": [[3.237, 6.473, 0.0], [-6.473, 3.237, 0.0], [0.0, 0.0, 25.583]], "elements": ["Zr", "Zr", "Zr", "Zr", "Zr", "N", "N", "N", "N", "N", "Zr", "Zr", "Zr", "Zr", "Zr", "N", "N", "N", "N", "N", "Zr", "Zr", "Zr", "Zr", "Zr", "N", "N", "N", "N", "N", "Zr", "Zr", "Zr", "Zr", "Zr", "N", "N", "N", "N", "N", "Ni", "Ni", "Ni", "Ni", "Ni", "Ni", "Ni", "Ni", "Ni", "Ni", "Ni", "Ni", "Ni", "Ni", "Ni", "Ni", "Ni", "Ni", "Ni", "Ni", "Ni", "Ni", "Ni", "Ni", "Ni", "Ni", "Ni", "Ni", "Ni", "Ni", "Ni", "Ni", "Ni", "Ni", "Ni", "Ni"], "positions_angstrom": [[-1.618, 4.854, 5.649], [-1.618, 8.091, 5.649], [-4.855, 4.854, 5.649], [1.618, 4.854, 5.649], [-1.618, 1.618, 5.649], [-3.236, 6.472, 5.5], [-3.236, 9.709, 5.5], [0.0, 3.236, 5.5], [0.0, 6.472, 5.5], [-3.236, 3.236, 5.5], [-3.236, 3.236, 7.828], [-3.236, 6.473, 7.828], [0.0, 0.0, 7.828], [-0.0, 3.236, 7.828], [-0.0, 6.473, 7.828], [-1.618, 4.855, 7.828], [-1.618, 8.091, 7.828], [-4.855, 4.855, 7.828], [1.618, 4.855, 7.828], [-1.618, 1.618, 7.828], [-1.62, 4.848, 10.107], [-1.617, 8.095, 10.097], [-4.851, 4.868, 10.126], [1.611, 4.851, 10.124], [-1.604, 1.62, 10.123], [-3.239, 6.475, 10.204], [0.002, 0.003, 10.211], [0.008, 3.236, 10.219], [0.012, 6.478, 10.2], [-3.23, 3.237, 10.207], [-3.265, 3.233, 12.59], [-3.158, 6.436, 12.601], [3.246, 6.411, 12.562], [-0.012, 3.276, 12.627], [-0.019, 6.534, 12.562], [-1.618, 4.854, 12.3], [-1.618, 8.094, 12.254], [-4.832, 4.866, 12.392], [1.596, 4.869, 12.396], [-1.591, 1.605, 12.387], [0.89, 10.573, 14.846], [3.098, 9.652, 15.022], [-1.427, 11.515, 14.417], [-0.33, 8.441, 14.873], [1.875, 7.712, 14.402], [-2.507, 9.424, 14.932], [2.122, 12.629, 14.874], [4.494, 11.65, 14.441], [-0.049, 13.632, 14.948], [0.377, 12.116, 16.608], [2.578, 11.151, 16.641], [4.735, 9.984, 16.574], [-0.775, 10.072, 16.544], [1.4, 8.96, 16.565], [3.542, 7.867, 16.532], [-1.764, 7.824, 16.627], [0.465, 6.786, 16.482], [2.482, 5.675, 16.583], [0.911, 10.554, 18.35], [3.068, 9.475, 18.35], [-1.247, 11.632, 18.35], [-0.168, 8.396, 18.35], [1.99, 7.317, 18.35], [-2.326, 9.475, 18.35], [1.99, 12.711, 18.35], [4.147, 11.632, 18.35], [-0.168, 13.79, 18.35], [0.371, 12.172, 20.083], [2.529, 11.093, 20.083], [4.687, 10.014, 20.083], [-0.707, 10.014, 20.083], [1.45, 8.935, 20.083], [3.608, 7.856, 20.083], [-1.786, 7.856, 20.083], [0.371, 6.778, 20.083], [2.529, 5.699, 20.083]]}, "structure_relaxed_by_DFT": {"cell_angstrom": [[3.237, 6.473, 0.0], [-6.473, 3.237, 0.0], [0.0, 0.0, 25.583]], "elements": ["Zr", "Zr", "Zr", "Zr", "Zr", "N", "N", "N", "N", "N", "Zr", "Zr", "Zr", "Zr", "Zr", "N", "N", "N", "N", "N", "Zr", "Zr", "Zr", "Zr", "Zr", "N", "N", "N", "N", "N", "Zr", "Zr", "Zr", "Zr", "Zr", "N", "N", "N", "N", "N", "Ni", "Ni", "Ni", "Ni", "Ni", "Ni", "Ni", "Ni", "Ni", "Ni", "Ni", "Ni", "Ni", "Ni", "Ni", "Ni", "Ni", "Ni", "Ni", "Ni", "Ni", "Ni", "Ni", "Ni", "Ni", "Ni", "Ni", "Ni", "Ni", "Ni", "Ni", "Ni", "Ni", "Ni", "Ni", "Ni"], "positions_angstrom": [[-1.618, 4.854, 5.649], [-1.618, 8.091, 5.649], [-4.855, 4.854, 5.649], [1.618, 4.854, 5.649], [-1.618, 1.618, 5.649], [-3.236, 6.472, 5.5], [-3.236, 9.709, 5.5], [0.0, 3.236, 5.5], [0.0, 6.472, 5.5], [-3.236, 3.236, 5.5], [-3.236, 3.236, 7.828], [-3.236, 6.473, 7.828], [0.0, 0.0, 7.828], [0.0, 3.236, 7.828], [0.0, 6.473, 7.828], [-1.618, 4.855, 7.828], [-1.618, 8.091, 7.828], [-4.855, 4.855, 7.828], [1.618, 4.855, 7.828], [-1.618, 1.618, 7.828], [-1.62, 4.855, 10.095], [-1.616, 8.094, 10.084], [-4.846, 4.862, 10.126], [1.612, 4.856, 10.117], [-1.61, 1.62, 10.118], [-3.241, 6.475, 10.195], [-0.001, 0.003, 10.198], [0.004, 3.237, 10.209], [0.006, 6.478, 10.192], [-3.232, 3.238, 10.199], [-3.26, 3.232, 12.569], [-3.166, 6.449, 12.569], [3.247, 6.421, 12.523], [-0.01, 3.278, 12.557], [-0.025, 6.532, 12.537], [-1.623, 4.85, 12.255], [-1.618, 8.099, 12.205], [-4.833, 4.88, 12.366], [1.586, 4.872, 12.363], [-1.586, 1.595, 12.36], [0.887, 10.57, 14.843], [3.084, 9.627, 14.989], [-1.42, 11.521, 14.405], [-0.319, 8.431, 14.873], [1.872, 7.674, 14.401], [-2.489, 9.422, 14.914], [2.105, 12.631, 14.867], [4.465, 11.632, 14.428], [-0.063, 13.649, 14.938], [0.375, 12.12, 16.589], [2.576, 11.13, 16.617], [4.718, 9.977, 16.553], [-0.778, 10.061, 16.531], [1.404, 8.959, 16.551], [3.536, 7.86, 16.514], [-1.77, 7.822, 16.61], [0.456, 6.778, 16.474], [2.487, 5.669, 16.567], [0.906, 10.549, 18.338], [3.063, 9.47, 18.338], [-1.252, 11.628, 18.338], [-0.173, 8.392, 18.338], [1.985, 7.313, 18.338], [-2.331, 9.47, 18.338], [1.985, 12.707, 18.338], [4.142, 11.628, 18.338], [-0.173, 13.786, 18.338], [0.366, 12.168, 20.072], [2.524, 11.089, 20.072], [4.682, 10.01, 20.072], [-0.712, 10.01, 20.072], [1.445, 8.931, 20.072], [3.603, 7.852, 20.072], [-1.791, 7.852, 20.072], [0.366, 6.774, 20.072], [2.524, 5.695, 20.072]]}, "run_times": ["search of a film's placings with PET-MAD (76 atoms): 52 s on 16 vCPUs (AMD EPYC).", "r²SCAN+rVV10 relaxation of a slab, 5 runs (36 to 76 atoms): 32 to 918 s each on 16 vCPUs (AMD EPYC, Intel Xeon)."]}